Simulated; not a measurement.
{"formula": "Na3Fe(PO4)2", "space_group": "C2/c", "property": "phonon spectrum", "method": {"name": "harmonic phonons by finite displacements in r²SCAN+U", "program": "The DFT code for the forces and phonopy 4.13 for the interpolation, with our own scripts for the force constants and sums", "known_error": "In our tests of r²SCAN on magnetic insulators, mostly with a U, the highest optical frequency at Γ, without any longitudinal shift, was typically 1% from the measured one and at worst 35% (17 crystals), and the entropy, which lacks the spins' part, up to 22% too low (4)."}, "notes": ["The force constants are from frozen waves at 6 distinct wavevectors, on a superlattice that is at least 10 Å across.", "The LO–TO splitting is from Born charges and ε∞ found by perturbation theory with PBEsol+U, on the crystal as relaxed in PBEsol+U, with a U of 3.5 eV on Fe, so the longitudinal modes and the highest frequency are less sure than the rest.", "The sums over the modes are given whether or not the crystal survives to each temperature, and leave out anharmonicity, thermal expansion and the spins' part.", "An instability between the calculated wavevectors could be missed, as could a weak one to a uniform strain.", "The Debye temperature is that of a Debye spectrum with the same mean frequency, and can lie far from the usual one, which rests on the sound waves.", "The dispersion's lines are in the reciprocal axes of the conventional cell, and run from Γ up to the wave that doubles the primitive cell. A point with * is interpolated, which is least sure for the lowest branches, and can make a real mode imaginary. At ζ = 0 the longitudinal modes have their shift for that direction.", "Wavevectors q are in the reciprocal axes of the conventional cell.", "The remaining notes are on the crystal's structure and ground state.", "In our tests on oxides, the gap in r²SCAN with a U missed measured ones by 0.5 eV on average, and was about as often too wide as too narrow.", "r²SCAN+U can choose the wrong magnetic order, or give one to a crystal that really has none."], "values": {"has_imaginary_modes": false, "highest_frequency_cm-1": 1176, "optical_frequencies_at_gamma_cm-1": [58, 66, 88, 101, 107, 112, 125, 133, 144, 146, 150, 152, 155, 160, 161, 166, 169, 172, 180, 186, 193, 193, 203, 206, 212, 215, 218, 222, 226, 232, 236, 239, 248, 248, 249, 262, 262, 265, 267, 271, 275, 332, 337, 337, 366, 400, 405, 432, 435, 452, 454, 455, 456, 543, 549, 555, 556, 560, 565, 570, 571, 593, 599, 607, 620, 938, 938, 938, 939, 953, 955, 960, 960, 999, 1000, 1000, 1014, 1100, 1156, 1159, 1175], "frequencies_at_zone_boundary_cm-1": {"q = (1, 0, 0)": [25, 78, 85, 92, 111, 116, 120, 120, 139, 144, 146, 147, 152, 153, 154, 159, 162, 168, 176, 179, 182, 185, 198, 206, 206, 209, 218, 226, 227, 231, 236, 238, 249, 252, 253, 254, 254, 257, 262, 264, 264, 272, 280, 293, 294, 297, 340, 342, 416, 418, 424, 438, 450, 455, 456, 460, 544, 546, 549, 552, 552, 568, 583, 590, 600, 605, 607, 611, 942, 942, 947, 950, 970, 976, 980, 982, 999, 1000, 1083, 1102, 1117, 1122, 1124, 1143], "q = (0, 0, 1/2)": [37, 37, 46, 46, 71, 71, 100, 100, 127, 127, 138, 138, 144, 144, 152, 152, 159, 159, 167, 167, 181, 181, 192, 192, 201, 201, 212, 212, 214, 214, 233, 233, 242, 242, 245, 245, 248, 248, 261, 261, 267, 267, 273, 273, 334, 334, 367, 367, 403, 403, 433, 433, 452, 452, 456, 456, 549, 549, 555, 555, 566, 566, 571, 571, 596, 596, 623, 623, 938, 938, 939, 939, 955, 955, 960, 960, 1000, 1000, 1014, 1014, 1157, 1157, 1176, 1176], "q = (1, 0, 1/2)": [51, 51, 93, 93, 113, 113, 127, 127, 138, 138, 146, 146, 149, 149, 153, 153, 170, 170, 176, 176, 186, 186, 200, 200, 213, 213, 216, 216, 232, 232, 234, 234, 246, 246, 254, 254, 257, 257, 262, 262, 274, 274, 284, 284, 296, 296, 341, 341, 416, 416, 432, 432, 452, 452, 458, 458, 545, 545, 549, 549, 560, 560, 587, 587, 602, 602, 610, 610, 942, 942, 949, 949, 972, 972, 982, 982, 999, 999, 1093, 1093, 1115, 1115, 1137, 1137], "q = (1/2, 1/2, 0)": [73, 76, 95, 99, 104, 108, 115, 117, 119, 129, 131, 145, 146, 153, 155, 161, 163, 178, 180, 180, 189, 200, 203, 204, 212, 213, 218, 222, 225, 227, 227, 231, 232, 237, 239, 243, 248, 253, 259, 265, 266, 268, 281, 287, 290, 305, 342, 354, 394, 401, 414, 430, 442, 447, 467, 467, 541, 547, 549, 564, 566, 572, 572, 578, 602, 610, 611, 622, 942, 942, 945, 949, 961, 965, 968, 970, 997, 1007, 1092, 1106, 1114, 1118, 1132, 1148], "q = (1/2, 1/2, 1/2)": [74, 75, 98, 98, 104, 114, 116, 119, 121, 126, 134, 134, 146, 148, 154, 158, 170, 171, 177, 191, 195, 196, 204, 205, 209, 212, 219, 221, 222, 224, 228, 228, 235, 237, 242, 244, 250, 250, 257, 264, 268, 268, 281, 287, 289, 304, 345, 352, 396, 399, 414, 431, 442, 448, 462, 471, 541, 548, 550, 564, 565, 572, 572, 578, 603, 609, 611, 622, 941, 942, 945, 949, 961, 964, 969, 969, 997, 1007, 1096, 1103, 1113, 1119, 1131, 1149]}, "dispersion_cm-1": {"(ζ, 0, 0)": {"ζ = 0": [0, 0, 0, 58, 69, 88, 106, 107, 111, 125, 133, 144, 146, 151, 152, 155, 160, 166, 169, 172, 179, 180, 186, 193, 193, 203, 207, 212, 215, 218, 222, 226, 232, 236, 240, 248, 249, 250, 262, 262, 267, 267, 275, 327, 332, 337, 366, 368, 400, 411, 432, 435, 452, 454, 455, 468, 543, 549, 555, 556, 564, 565, 570, 571, 593, 599, 607, 620, 938, 938, 939, 946, 955, 960, 960, 993, 1000, 1000, 1013, 1090, 1100, 1156, 1159, 1175], "ζ = 1/2*": [44, 45, 83, 88, 92, 101, 106, 120, 129, 141, 143, 148, 149, 151, 152, 156, 162, 164, 172, 172, 181, 185, 188, 192, 199, 206, 207, 212, 213, 221, 222, 236, 241, 243, 246, 248, 249, 255, 265, 266, 269, 274, 299, 311, 316, 319, 335, 356, 413, 413, 429, 435, 450, 453, 459, 463, 542, 542, 553, 553, 559, 565, 572, 576, 601, 603, 607, 618, 943, 944, 946, 952, 959, 964, 984, 988, 999, 1002, 1042, 1099, 1104, 1137, 1144, 1157], "ζ = 1": [25, 78, 85, 92, 111, 116, 120, 120, 139, 144, 146, 147, 152, 153, 154, 159, 162, 168, 176, 179, 182, 185, 198, 206, 206, 209, 218, 226, 227, 231, 236, 238, 249, 252, 253, 254, 254, 257, 262, 264, 264, 272, 280, 293, 294, 297, 340, 342, 416, 418, 424, 438, 450, 455, 456, 460, 544, 546, 549, 552, 552, 568, 583, 590, 600, 605, 607, 611, 942, 942, 947, 950, 970, 976, 980, 982, 999, 1000, 1083, 1102, 1117, 1122, 1124, 1143]}, "(0, ζ, 0)": {"ζ = 0": [0, 0, 0, 58, 66, 88, 101, 107, 112, 125, 133, 144, 146, 150, 152, 155, 160, 161, 167, 171, 172, 180, 186, 193, 198, 203, 206, 212, 215, 218, 222, 226, 232, 236, 239, 248, 249, 249, 262, 262, 265, 271, 274, 332, 337, 337, 350, 387, 401, 405, 432, 435, 452, 454, 455, 456, 543, 555, 556, 558, 560, 565, 570, 581, 593, 599, 607, 623, 937, 938, 939, 945, 953, 960, 960, 964, 999, 1000, 1000, 1100, 1114, 1156, 1163, 1175], "ζ = 1/2*": [49, 71, 94, 96, 110, 118, 120, 126, 133, 133, 145, 145, 153, 157, 158, 165, 171, 171, 175, 176, 191, 191, 198, 202, 204, 207, 213, 217, 220, 223, 227, 231, 233, 241, 241, 245, 247, 247, 255, 259, 268, 268, 284, 290, 317, 323, 325, 328, 397, 402, 422, 423, 440, 448, 462, 468, 545, 545, 552, 557, 561, 568, 574, 582, 609, 614, 614, 617, 940, 942, 953, 956, 958, 960, 968, 974, 999, 1001, 1087, 1104, 1112, 1130, 1130, 1141], "ζ = 1": [25, 78, 85, 92, 111, 116, 120, 120, 139, 144, 146, 147, 152, 153, 154, 159, 162, 168, 176, 179, 182, 185, 198, 206, 206, 209, 218, 226, 227, 231, 236, 238, 249, 252, 253, 254, 254, 257, 262, 264, 264, 272, 280, 293, 294, 297, 340, 342, 416, 418, 424, 438, 450, 455, 456, 460, 544, 546, 549, 552, 552, 568, 583, 590, 600, 605, 607, 611, 942, 942, 947, 950, 970, 976, 980, 982, 999, 1000, 1083, 1102, 1117, 1122, 1124, 1143]}, "(0, 0, ζ)": {"ζ = 0": [0, 0, 0, 58, 73, 88, 107, 110, 111, 125, 133, 144, 146, 151, 152, 155, 160, 161, 166, 169, 172, 180, 186, 193, 194, 203, 212, 215, 218, 222, 226, 232, 235, 236, 244, 248, 249, 255, 262, 262, 265, 267, 272, 275, 332, 337, 366, 367, 400, 405, 432, 435, 452, 454, 455, 457, 548, 549, 555, 556, 565, 565, 570, 571, 593, 599, 620, 622, 938, 938, 938, 939, 955, 955, 960, 960, 1000, 1000, 1013, 1013, 1156, 1159, 1170, 1175], "ζ = 1/4*": [19, 23, 36, 51, 64, 93, 99, 106, 115, 131, 133, 142, 144, 149, 149, 157, 157, 162, 163, 170, 177, 180, 188, 194, 196, 202, 210, 212, 217, 221, 226, 236, 236, 240, 244, 247, 247, 253, 261, 262, 266, 267, 272, 274, 333, 336, 366, 367, 401, 405, 432, 434, 452, 453, 456, 457, 548, 549, 555, 556, 565, 566, 570, 571, 594, 598, 621, 622, 938, 938, 939, 939, 955, 955, 960, 960, 1000, 1000, 1013, 1014, 1156, 1158, 1172, 1176], "ζ = 1/2": [37, 37, 46, 46, 71, 71, 100, 100, 127, 127, 138, 138, 144, 144, 152, 152, 159, 159, 167, 167, 181, 181, 192, 192, 201, 201, 212, 212, 214, 214, 233, 233, 242, 242, 245, 245, 248, 248, 261, 261, 267, 267, 273, 273, 334, 334, 367, 367, 403, 403, 433, 433, 452, 452, 456, 456, 549, 549, 555, 555, 566, 566, 571, 571, 596, 596, 623, 623, 938, 938, 939, 939, 955, 955, 960, 960, 1000, 1000, 1014, 1014, 1157, 1157, 1176, 1176]}}, "density_of_states": {"bin_width_cm-1": 100, "percent_of_modes": [5, 23, 24, 5, 9, 10, 4, 0, 0, 11, 3, 5]}, "mean_frequency_cm-1": 432, "mean_frequency_by_element_cm-1": {"Na": 183, "Fe": 248, "P": 640, "O": 496}, "debye_temperature_of_the_mean_frequency_K": 828, "widest_gap_cm-1": 314, "branch_groups": [{"branches": 48, "range_cm-1": [0, 387], "kinetic_energy_percent": {"O": 43, "Na": 37, "Fe": 12}}, {"branches": 8, "range_cm-1": [394, 471], "kinetic_energy_percent": {"O": 96}}, {"branches": 12, "range_cm-1": [540, 623], "kinetic_energy_percent": {"O": 73, "P": 25}}, {"branches": 16, "range_cm-1": [937, 1176], "kinetic_energy_percent": {"O": 69, "P": 31}}], "zero_point_energy_meV_per_atom": 80.3, "vibrational_free_energy_meV_per_atom": {"50 K": 80, "100 K": 79, "200 K": 70, "298 K": 54, "600 K": -29, "1000 K": -191}, "vibrational_entropy_J_per_K_mol_atoms": {"50 K": 1.2, "100 K": 4.7, "200 K": 12.4, "298 K": 18.8, "600 K": 32.8, "1000 K": 44.6}, "isochoric_heat_capacity_J_per_K_mol_atoms": {"50 K": 2.7, "100 K": 8.0, "200 K": 14.2, "298 K": 17.6, "600 K": 22.1, "1000 K": 23.8}, "isochoric_specific_heat_at_298_K_J_per_g_K": 0.782, "mean_on_site_force_constant_N_per_m": {"Na": 53, "Fe": 248, "P": 999, "O": 329}, "rms_displacement_along_one_axis_at_298_K_Å": {"Na": 0.137, "Fe": 0.075, "P": 0.074, "O": 0.103}, "rms_displacement_along_one_axis_at_0_K_Å": {"Na": 0.07, "Fe": 0.04, "P": 0.04, "O": 0.06}, "rms_displacement_by_axis_at_298_K_Å": {"Na": {"a": 0.165, "b": 0.105, "c": 0.135}, "Fe": {"a": 0.07, "b": 0.075, "c": 0.081}, "P": {"a": 0.074, "b": 0.07, "c": 0.078}, "O": {"a": 0.11, "b": 0.097, "c": 0.104}}}, "structure": {"cell": {"a": 9.087, "b": 5.032, "c": 13.806, "beta": 91.54}, "sites": [["Na", "4e", 0, 0.0514, 0.25], ["Na", "8f", 0.1694, 0.4554, 0.633], ["Fe", "4a", 0, 0, 0], ["P", "8f", 0.1692, 0.4782, 0.8865], ["O", "8f", 0.0759, 0.2185, 0.8839], ["O", "8f", 0.1105, 0.3298, 0.4634], ["O", "8f", 0.1669, 0.3851, 0.2888], ["O", "8f", 0.1698, 0.1029, 0.0858]], "relaxed_in": "r²SCAN+U (U = 2.5 eV on Fe)", "starting_structure": "a calculated one from the Materials Project"}, "ground_state": {"method": "r²SCAN+U", "program": "dft", "energy_above_hull_meV_per_atom": 0, "magnetic_order": "antiferromagnetic"}, "notes_on_the_results": {"notes": ["The optical frequencies at Γ are without the shift of the longitudinal modes, which takes none above the highest.", "The zone's boundary is listed only where a wave doubles the cell. The softest mode there has 58% of its kinetic energy on Na and 31% on O. Na moves furthest.", "The forces are those of its calculated antiferromagnetic order at 0 K."]}, "run_times": {"this_property": ["r²SCAN+U single point, 199 runs (spin-polarised): from 19 s (56 atoms, 32 k-points) to 2.6 min (112 atoms, 16 k-points) on 16 vCPUs, summing to 4.1 h.", "PBEsol+U single point, 2 runs (56 atoms, spin-polarised): 13 s (16 k-points) and 21 s (60 k-points) on 16 vCPUs (AMD EPYC).", "PBEsol+U relaxation (56 atoms, 16 k-points, spin-polarised, 5 steps): 18 s on 16 vCPUs (AMD EPYC).", "PBEsol+U single point with band energies, 2 runs (56 atoms, 60 k-points, spin-polarised): 35 s (bands at 20 k-points) and 76 s (bands at 56 k-points) on 16 vCPUs (AMD EPYC).", "PBEsol+U DFPT permittivity and Born charges with their ground state (56 atoms, 24 k-points, further k-points of its own for the field's response, spin-polarised): 91 s on 16 vCPUs (AMD EPYC).", "phonopy, phonon spectrum and thermal properties from given force constants (28 atoms): 46 s on 4 vCPUs (Intel Xeon).", "phonopy, phonon density of states from given force constants (28 atoms): 20 s on 4 vCPUs (Intel Xeon).", "phonopy, phonon dispersion from given force constants (28 atoms): 2 s on 4 vCPUs (Intel Xeon).", "Together these used 66 vCPU-hours."]}}